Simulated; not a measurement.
{"formula": "La2IrSn8", "space_group": "P4/mmm", "property": "Mössbauer parameters", "of": {"nucleus": "119Sn"}, "method": {"name": "r²SCAN", "program": "dft", "known_error": "In our tests its isomer shifts missed 27 measured ones by 0.12 mm/s on average, and its splittings were typically a quarter off, and too large for tin(II)."}, "notes": ["The parameters are for atoms at rest. Velocities are for the γ ray of 23.87 keV. The splitting has the sign of eQVzz, for the excited level's tabulated quadrupole moment Q of −132 mb (Stone, IAEA, INDC(NDS)-0833, 2021). A site's number counts its element's sites in the structure's order.", "The isomer shift is against CaSnO₃ or SnO₂, from the density at the nucleus by a straight line that is fitted to the measured shifts of 27 sites. How well it ranks similar crystals hasn't been tested.", "Spin–orbit coupling is left out, which can move the gradients at and beside Ir and Sn. In our tests it moved some heavy elements' by next to nothing, and Bi's in Bi₂Se₃ by over half.", "The remaining notes are on the crystal's structure and ground state.", "r²SCAN puts grey tin, the reference for Sn, about 0.1 eV per atom too far below white tin, the metal (against the real difference in Mehl et al., arXiv:2010.07168). So a metal's formation energy can be about 0.1 eV too high for each Sn atom, as our fit to measured intermetallics also finds, with a wide scatter. That changes its energy above the hull only where elemental Sn is a competing phase."], "structure": {"cell": {"a": 4.763, "c": 12.507}, "sites": [["La", "2g", 0, 0, 0.3125], ["Ir", "1a", 0, 0, 0], ["Sn", "2e", 0, 0.5, 0.5], ["Sn", "2h", 0.5, 0.5, 0.3008], ["Sn", "4i", 0, 0.5, 0.1196]], "relaxed_in": "r²SCAN", "starting_structure": "a calculated one from the Alexandria database"}, "values": {"sites": {"Sn1": {"isomer_shift_mm_per_s": 2.41, "quadrupole_splitting_mm_per_s": -1.65, "Vzz_1e21_V_per_m2": 19.9, "asymmetry": 0.02, "Vzz_axis": "at right angles to c"}, "Sn2": {"isomer_shift_mm_per_s": 2.49, "quadrupole_splitting_mm_per_s": -1.33, "Vzz_1e21_V_per_m2": 16.0, "asymmetry": 0, "Vzz_axis": "along c"}, "Sn3": {"isomer_shift_mm_per_s": 2.26, "quadrupole_splitting_mm_per_s": -1.4, "Vzz_1e21_V_per_m2": 16.8, "asymmetry": 0.1, "Vzz_axis": "at right angles to c"}}, "mean_isomer_shift_mm_per_s": 2.36}, "ground_state": {"method": "r²SCAN", "program": "dft", "energy_above_hull_meV_per_atom": 59, "magnetic_order": "none"}, "notes_on_the_results": {"notes": ["By Löwdin's projections, Sn1's valence shell holds 1.50 s and 2.52 p electrons, of which the p orbital along the axis of Vzz holds 0.71 electrons, and the two across it 0.90 each on average; Sn2's valence shell holds 1.51 s and 2.53 p electrons, of which the p orbital along the axis of Vzz holds 0.74 electrons, and the two across it 0.89 each on average; Sn3's valence shell holds 1.48 s and 2.51 p electrons, of which the p orbital along the axis of Vzz holds 0.73 electrons, and the two across it 0.89 each on average. These counts move charge from anions to cations, so they compare only between sites with like neighbours, and to about 0.03 electron. In our tests an imbalance of under 0.2 electron followed the gradient poorly. In a few test crystals an s electron was worth about +3.6 mm/s of shift, and a p electron −0.4."]}, "run_times": {"this_property": ["r²SCAN single point with electric field gradients (11 atoms, 726 k-points): 12 s on 16 vCPUs (AMD EPYC).", "r²SCAN single point with electric field gradients (11 atoms, 324 k-points): 24 s on 4 vCPUs (AMD EPYC).", "r²SCAN single point (11 atoms, 324 k-points): 39 s on 4 vCPUs (AMD EPYC).", "Together these used 7.4 vCPU-minutes."]}}